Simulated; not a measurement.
{"film": "amorphous InGaZnO₄", "defect": "none", "method": "Plane-wave PAW DFT in VASP 6.6.1, with the potentials In_d, Ga_d_GW, Zn, O and H, at 450 eV, in a periodic amorphous cell of about 72 metal atoms, made self-consistent at the one k-point (¼, ¼, ¼). Each run begins with a rough one in PBEsol, which in a charged cell gives a BRMIX warning, as it starts from neutral atoms. Every run is a single point at a structure that r²SCAN relaxed in our DFT code, in a cell that a learned potential had quenched. The O K edge is the absorption of X-rays by one O's 1s electron, in the dipole approximation, as the mean of three polarisations. The cell is made self-consistent, without spin, with a whole 1s electron or half of one taken from that O and from the cell, in the meta-GGA r²SCAN or LAK. With that density held, the empty levels are found at four special k-points. A line's energy is its level, plus the cost in total energy of the whole hole in the same functional, plus one constant for each method, which puts crystalline ZnO's highest peak at 537.6 eV, the median of seven published spectra, which span 1.1 eV. Lines are Gaussians, 1 eV wide at half height, and there are no vibrations or excitations of a second electron. Everything is for 528 to 548 eV. The edge is where the cross-section first reaches 0.25 Mb, the mean energy is weighted by it, and a peak is a maximum that stands out by 3% of the highest. An initial-state shift is the depth of r²SCAN's 1s level with no hole, less the mean in the perfect cell. The O were drawn at random. In, Ga and Zn count as bonded to O within 2.65, 2.35 and 2.5 Å, and to H within 2.45, 2.2 and 2.25, and H to O within 1.3.", "film's_making": "The film is modelled by 8 cubic, periodic and stoichiometric cells of 168 atoms, with no surface and no hydrogen of their own. A learned potential cooled each from a melt, at 10 K/ps from 1,900 to 700 K, at no pressure. r²SCAN relaxed the cells to zero pressure, though a cube keeps a shear stress of about 1 GPa, and aged them: it put a vacancy (neutral, and +2) or a proton at each O, or a hydride beside each metal atom, relaxed, undid that and relaxed again, and kept any form that was over 0.04 eV lower with no O–O or metal–metal bond. A wider search can still find lower ones. A sputtered or ALD film isn't made so, and its structure may differ.", "known_errors": "At three sites in r²SCAN with a whole hole, a 3×3×3 mesh in place of the four k-points changed the cross-section by 1% on average, and moved the edge and peaks by at most 0.1 eV, though a faint peak can come or go. No larger cell was tried, and no second code has repeated a spectrum.", "lab_check": "Six measured peaks of crystalline β-Ga₂O₃, In₂O₃ and Mg(OH)₂ were compared with our nearest ones. On the scale that we had fixed beforehand, from the highest peaks of ZnO and MgO, r²SCAN's with a whole hole were 1.0 eV off on average, or 30% of the peaks' spacing, which misses our bar of 15%. That matched different peaks of MgO, so after seeing the spectra we set the scale here on ZnO alone. On it the miss is 0.5 eV (15%) with a whole hole in either functional, which is no fresh test. Half a hole does as well on the oxides, but gives no separate first peak in the hydroxide. The heights weren't checked, and we found no measured spectrum of a film like these or of a defect.", "summary_of": "O K edges", "density_g/cm³": 5.84, "cells": 8, "the edge of an O drawn at random, in eV": {"values": 64, "mean": {"r²SCAN, whole hole": 532.16, "r²SCAN, half a hole": 532.08, "LAK, whole hole": 532.11}, "standard_deviation": {"r²SCAN, whole hole": 0.45, "r²SCAN, half a hole": 0.51, "LAK, whole hole": 0.46}, "least": {"r²SCAN, whole hole": 531.16, "r²SCAN, half a hole": 531.03, "LAK, whole hole": 531.11}, "most": {"r²SCAN, whole hole": 533.13, "r²SCAN, half a hole": 533.19, "LAK, whole hole": 533.11}, "mean_by_the_atom's_neighbours,_or_for_a_hydroxyl's_H_by_its_O's": {"Ga2Zn (5 values)": {"r²SCAN, whole hole": 532.73, "r²SCAN, half a hole": 532.81, "LAK, whole hole": 532.72}, "In2GaZn (6 values)": {"r²SCAN, whole hole": 532.05, "r²SCAN, half a hole": 531.93, "LAK, whole hole": 532.0}, "In2Zn2 (3 values)": {"r²SCAN, whole hole": 531.76, "r²SCAN, half a hole": 531.57, "LAK, whole hole": 531.72}, "In3Ga (3 values)": {"r²SCAN, whole hole": 532.17, "r²SCAN, half a hole": 532.02, "LAK, whole hole": 532.16}, "In3Zn (5 values)": {"r²SCAN, whole hole": 531.77, "r²SCAN, half a hole": 531.63, "LAK, whole hole": 531.72}, "InGa2 (5 values)": {"r²SCAN, whole hole": 532.36, "r²SCAN, half a hole": 532.36, "LAK, whole hole": 532.32}, "InGa2Zn (3 values)": {"r²SCAN, whole hole": 532.73, "r²SCAN, half a hole": 532.72, "LAK, whole hole": 532.69}, "InGaZn (11 values)": {"r²SCAN, whole hole": 531.85, "r²SCAN, half a hole": 531.76, "LAK, whole hole": 531.8}, "InGaZn2 (7 values)": {"r²SCAN, whole hole": 532.27, "r²SCAN, half a hole": 532.16, "LAK, whole hole": 532.21}}}, "the mean energy of an O drawn at random, in eV": {"values": 64, "mean": {"r²SCAN, whole hole": 538.56, "r²SCAN, half a hole": 538.86, "LAK, whole hole": 538.53}, "standard_deviation": {"r²SCAN, whole hole": 0.27, "r²SCAN, half a hole": 0.33, "LAK, whole hole": 0.28}, "least": {"r²SCAN, whole hole": 537.96, "r²SCAN, half a hole": 538.07, "LAK, whole hole": 537.96}, "most": {"r²SCAN, whole hole": 539.22, "r²SCAN, half a hole": 539.61, "LAK, whole hole": 539.25}, "mean_by_the_atom's_neighbours,_or_for_a_hydroxyl's_H_by_its_O's": {"Ga2Zn (5 values)": {"r²SCAN, whole hole": 538.68, "r²SCAN, half a hole": 539.12, "LAK, whole hole": 538.64}, "In2GaZn (6 values)": {"r²SCAN, whole hole": 538.54, "r²SCAN, half a hole": 538.82, "LAK, whole hole": 538.52}, "In2Zn2 (3 values)": {"r²SCAN, whole hole": 538.41, "r²SCAN, half a hole": 538.68, "LAK, whole hole": 538.38}, "In3Ga (3 values)": {"r²SCAN, whole hole": 538.61, "r²SCAN, half a hole": 538.87, "LAK, whole hole": 538.62}, "In3Zn (5 values)": {"r²SCAN, whole hole": 538.35, "r²SCAN, half a hole": 538.55, "LAK, whole hole": 538.33}, "InGa2 (5 values)": {"r²SCAN, whole hole": 538.64, "r²SCAN, half a hole": 539.0, "LAK, whole hole": 538.62}, "InGa2Zn (3 values)": {"r²SCAN, whole hole": 538.55, "r²SCAN, half a hole": 538.93, "LAK, whole hole": 538.53}, "InGaZn (11 values)": {"r²SCAN, whole hole": 538.55, "r²SCAN, half a hole": 538.83, "LAK, whole hole": 538.5}, "InGaZn2 (7 values)": {"r²SCAN, whole hole": 538.58, "r²SCAN, half a hole": 538.9, "LAK, whole hole": 538.55}}}, "film's_spectrum,_as_the_mean_of_64_O": {"cross-section_in_Mb_at_every_0.5_eV_from_528_eV": {"r²SCAN, whole hole": "0.00 0.00 0.00 0.00 0.00 0.01 0.04 0.11 0.23 0.41 0.62 0.80 0.90 0.92 0.90 0.87 0.83 0.80 0.79 0.79 0.78 0.74 0.69 0.65 0.61 0.57 0.53 0.49 0.45 0.41 0.38 0.36 0.34 0.33 0.33 0.33 0.33 0.32 0.32 0.32 0.33", "r²SCAN, half a hole": "0.00 0.00 0.00 0.00 0.01 0.03 0.07 0.15 0.26 0.40 0.57 0.72 0.82 0.88 0.92 0.92 0.91 0.92 0.93 0.95 0.94 0.92 0.89 0.85 0.80 0.74 0.69 0.65 0.59 0.53 0.49 0.45 0.43 0.41 0.40 0.40 0.39 0.37 0.37 0.36 0.37", "LAK, whole hole": "0.00 0.00 0.00 0.00 0.00 0.01 0.05 0.12 0.24 0.43 0.63 0.79 0.89 0.90 0.89 0.85 0.80 0.77 0.75 0.75 0.74 0.70 0.66 0.62 0.59 0.55 0.51 0.47 0.44 0.40 0.37 0.35 0.34 0.33 0.33 0.33 0.32 0.32 0.32 0.32 0.32"}, "peaks_in_eV_(and_Mb)": {"r²SCAN, whole hole": "534.4 (0.92)", "r²SCAN, half a hole": "537.6 (0.95)", "LAK, whole hole": "534.4 (0.90)"}, "edge_eV": {"r²SCAN, whole hole": 532.07, "r²SCAN, half a hole": 531.97, "LAK, whole hole": 532.02}, "mean_energy_eV": {"r²SCAN, whole hole": 538.56, "r²SCAN, half a hole": 538.87, "LAK, whole hole": 538.54}}}